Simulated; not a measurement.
{"material": "amorphous Al₀.₅Y₀.₅O₁.₀₉N₀.₂₇ on 4H-SiC", "family": "amorphous insulators on GaN and silicon carbide", "design": {"channel": "4H-SiC", "host": "Al", "guest": "Y", "share": 0.5, "nitrogen": 0.2}, "what": "one periodic stack of amorphous Al₀.₅Y₀.₅O₁.₀₉N₀.₂₇ and 4H-SiC(0001), with two interfaces", "formula": "Al22Y22C120H24N14O57Si120", "method": "Quenched from the melt with the learned potential PET-MAD, and partly relaxed in r²SCAN with the channel's inner planes held. The barriers use this stack's line-up, HSE06 edges for the channel, and dielectric-dependent PBE0 edges for the vibrating glass. The channel is two mirrored halves, whose backs are capped with hydrogen and face each other across a gap.", "check_against_measurements": {"summary": "Barriers for holes were compared with 18 photoemission values from three groups, mostly of simple oxides on GaN. A change of insulator within one group's values was 0.63 eV off, against 1.03 eV for predicting no change, but among the metal oxides alone it was hardly better than predicting no change. Barriers for electrons failed the same check (1.6 eV off, no better than no change), and oxynitrides, the interface's own dipole and the other properties are unchecked.", "properties": {"barrier for holes": {"bar": "missed, with an error in a change of 0.63 eV, where 0.5 was allowed and predicting no change gives 1.03", "least_change_taken_as_resolved": "0.65 eV"}}, "failed": {"barrier for electrons": "an error in a change of 1.63 eV, against a bar of 0.50 and 1.60 for predicting no change"}}, "known_limit": "Against 12 measured cases on GaN and SiC, ten of this method's conduction edges were within about 0.8 eV, as often high as low. MgO's was about 3 eV too low, and that of an oxide of Al and Ti 1.5 eV too high. So a change in the barrier for electrons between insulators was no better than predicting none.", "caveats": ["By our own rule, a cell is partly crystallised if its cations' strongest Bragg peak is over half a perfect crystal's. Glassy ones have 0.15 to 0.4 of it, and some lie between.", "The hybrid's gaps of these glasses can miss those of real films by about 2 eV either way. Silica's is 9.9 eV against a measured 8.9 (Afanas'ev and Stesmans, 2000), and MgO's barriers on GaN are 2.3 eV for holes and 0.1 for electrons, against a measured 1.2 and 2.8 (Supardan and colleagues, 2019)."], "against_photoemission": "This very pair wasn't compared. In the check's Al₂O₃ on 4H-SiC, the insulator's conduction edge over the channel's valence edge is 0.82 eV below one group's measured value, and the barrier for holes is 0.71 eV above one group's measured value. In the check's Al₂Hf₂O₇ on 4H-SiC, the insulator's conduction edge over the channel's valence edge is 0.24 eV below one group's measured value, and the barrier for holes is 1.01 eV above one group's measured value. Nitrogen moves the valence edge, and this design may miss by another amount.", "quench_ps": 13.8, "partly_crystallised": false, "strongest_bragg_peak_of_the_cations": 0.21, "barriers_ev": {"electrons": 0.727, "holes": 1.028}, "r2scan_gap_at_one_k_point_ev": 1.327, "largest_force_left_ev_angstrom": 0.088, "structure_from_learned_potential": {"lattice_angstrom": [[9.228, 5.328, 0.0], [-9.228, 5.328, 0.0], [0.0, 0.0, 46.546]], "sites_fractional": [["Si", 0.0033, 0.4981, 0.589], ["Si", 0.1592, 0.8231, 0.5875], ["Si", 0.006, 0.9986, 0.5883], ["Si", 0.1626, 0.3325, 0.589], ["Si", 0.3342, 0.665, 0.5897], ["Si", 0.3357, 0.1777, 0.5882], ["Si", 0.5005, 0.5012, 0.5869], ["Si", 0.6675, 0.8347, 0.5891], ["Si", 0.4952, 0.0004, 0.5939], ["Si", 0.666, 0.3361, 0.5894], ["Si", 0.8344, 0.667, 0.5878], ["Si", 0.8287, 0.1694, 0.5891], ["C", 0.1688, 0.6632, 0.5748], ["C", 0.3292, 0.0008, 0.5778], ["C", 0.1665, 0.1694, 0.575], ["C", 0.3315, 0.4984, 0.5755], ["C", 0.4997, 0.8353, 0.5774], ["C", 0.5024, 0.337, 0.5743], ["C", 0.6679, 0.669, 0.5749], ["C", 0.8353, 0.0018, 0.5769], ["C", 0.6605, 0.165, 0.5765], ["C", 0.8364, 0.5008, 0.576], ["C", 0.9983, 0.831, 0.5742], ["C", 0.9976, 0.3316, 0.5751], ["Si", 0.1672, 0.6658, 0.5344], ["Si", 0.3332, 0.0004, 0.5357], ["Si", 0.1666, 0.1674, 0.5345], ["Si", 0.3325, 0.4996, 0.5346], ["Si", 0.4998, 0.8343, 0.5356], ["Si", 0.5004, 0.3336, 0.5342], ["Si", 0.667, 0.6674, 0.5343], ["Si", 0.8335, 0.0004, 0.5352], ["Si", 0.6648, 0.1658, 0.5355], ["Si", 0.8341, 0.4999, 0.5349], ["Si", 0.9995, 0.8329, 0.5341], ["Si", 0.9994, 0.333, 0.5346], ["C", 0.1667, 0.5, 0.5213], ["C", 0.3333, 0.8333, 0.5213], ["C", 0.1667, 1.0, 0.5213], ["C", 0.3333, 0.3333, 0.5213], ["C", 0.5, 0.6667, 0.5213], ["C", 0.5, 0.1667, 0.5213], ["C", 0.6667, 0.5, 0.5213], ["C", 0.8333, 0.8333, 0.5213], ["C", 0.6667, 1.0, 0.5213], ["C", 0.8333, 0.3333, 0.5213], ["C", 0.0, 0.6667, 0.5213], ["C", 0.0, 0.1667, 0.5213], ["Si", 0.1667, 0.5, 0.4806], ["Si", 0.3333, 0.8333, 0.4806], ["Si", 0.1667, 1.0, 0.4806], ["Si", 0.3333, 0.3333, 0.4806], ["Si", 0.5, 0.6667, 0.4806], ["Si", 0.5, 0.1667, 0.4806], ["Si", 0.6667, 0.5, 0.4806], ["Si", 0.8333, 0.8333, 0.4806], ["Si", 0.6667, 1.0, 0.4806], ["Si", 0.8333, 0.3333, 0.4806], ["Si", 0.0, 0.6667, 0.4806], ["Si", 0.0, 0.1667, 0.4806], ["C", 0.1667, 0.6667, 0.467], ["C", 0.3333, 0.0, 0.467], ["C", 0.1667, 0.1667, 0.467], ["C", 0.3333, 0.5, 0.467], ["C", 0.5, 0.8333, 0.467], ["C", 0.5, 0.3333, 0.467], ["C", 0.6667, 0.6667, 0.467], ["C", 0.8333, 0.0, 0.467], ["C", 0.6667, 0.1667, 0.467], ["C", 0.8333, 0.5, 0.467], ["C", 0.0, 0.8333, 0.467], ["C", 0.0, 0.3333, 0.467], ["Si", 0.1667, 0.6667, 0.4265], ["Si", 0.3333, 0.0, 0.4265], ["Si", 0.1667, 0.1667, 0.4265], ["Si", 0.3333, 0.5, 0.4265], ["Si", 0.5, 0.8333, 0.4265], ["Si", 0.5, 0.3333, 0.4265], ["Si", 0.6667, 0.6667, 0.4265], ["Si", 0.8333, 0.0, 0.4265], ["Si", 0.6667, 0.1667, 0.4265], ["Si", 0.8333, 0.5, 0.4265], ["Si", 0.0, 0.8333, 0.4265], ["Si", 0.0, 0.3333, 0.4265], ["C", 1.0, 0.5, 0.4131], ["C", 0.1667, 0.8333, 0.4131], ["C", 0.0, 0.0, 0.4131], ["C", 0.1667, 0.3333, 0.4131], ["C", 0.3333, 0.6667, 0.4131], ["C", 0.3333, 0.1667, 0.4131], ["C", 0.5, 0.5, 0.4131], ["C", 0.6667, 0.8333, 0.4131], ["C", 0.5, 1.0, 0.4131], ["C", 0.6667, 0.3333, 0.4131], ["C", 0.8333, 0.6667, 0.4131], ["C", 0.8333, 0.1667, 0.4131], ["Si", 1.0, 0.5, 0.3724], ["Si", 0.1667, 0.8333, 0.3724], ["Si", 0.0, 0.0, 0.3724], ["Si", 0.1667, 0.3333, 0.3724], ["Si", 0.3333, 0.6667, 0.3724], ["Si", 0.3333, 0.1667, 0.3724], ["Si", 0.5, 0.5, 0.3724], ["Si", 0.6667, 0.8333, 0.3724], ["Si", 0.5, 1.0, 0.3724], ["Si", 0.6667, 0.3333, 0.3724], ["Si", 0.8333, 0.6667, 0.3724], ["Si", 0.8333, 0.1667, 0.3724], ["C", 0.1667, 0.6667, 0.3588], ["C", 0.3333, 0.0, 0.3588], ["C", 0.1667, 0.1667, 0.3588], ["C", 0.3333, 0.5, 0.3588], ["C", 0.5, 0.8333, 0.3588], ["C", 0.5, 0.3333, 0.3588], ["C", 0.6667, 0.6667, 0.3588], ["C", 0.8333, 0.0, 0.3588], ["C", 0.6667, 0.1667, 0.3588], ["C", 0.8333, 0.5, 0.3588], ["C", 0.0, 0.8333, 0.3588], ["C", 0.0, 0.3333, 0.3588], ["H", 0.1667, 0.6667, 0.3358], ["H", 0.3333, 0.0, 0.3358], ["H", 0.1667, 0.1667, 0.3358], ["H", 0.3333, 0.5, 0.3358], ["H", 0.5, 0.8333, 0.3358], ["H", 0.5, 0.3333, 0.3358], ["H", 0.6667, 0.6667, 0.3358], ["H", 0.8333, 0.0, 0.3358], ["H", 0.6667, 0.1667, 0.3358], ["H", 0.8333, 0.5, 0.3358], ["H", 0.0, 0.8333, 0.3358], ["H", 0.0, 0.3333, 0.3358], ["Si", 0.0039, 0.5072, 0.9991], ["Si", 0.1772, 0.8402, 0.9995], ["Si", 0.0027, 0.005, 0.9988], ["Si", 0.1613, 0.3291, 0.9974], ["Si", 0.3302, 0.6657, 0.0009], ["Si", 0.3428, 0.1723, 0.9955], ["Si", 0.4941, 0.4996, 0.001], ["Si", 0.67, 0.8408, 0.9994], ["Si", 0.5074, 0.0068, 0.9992], ["Si", 0.6687, 0.3388, 0.0009], ["Si", 0.8359, 0.6688, 0.0075], ["Si", 0.8328, 0.1692, 0.0006], ["C", 0.1682, 0.6711, 0.0142], ["C", 0.3396, 0.0064, 0.0124], ["C", 0.1713, 0.1682, 0.0118], ["C", 0.3278, 0.4987, 0.0137], ["C", 0.5008, 0.8347, 0.0126], ["C", 0.5013, 0.3369, 0.014], ["C", 0.6678, 0.6706, 0.0125], ["C", 0.8351, 0.0026, 0.0138], ["C", 0.6691, 0.1715, 0.0139], ["C", 0.8373, 0.5031, 0.0143], ["C", 0.0045, 0.8372, 0.0119], ["C", 0.9995, 0.3367, 0.0125], ["Si", 0.1673, 0.6673, 0.0543], ["Si", 0.335, 0.0018, 0.0533], ["Si", 0.1683, 0.1677, 0.0529], ["Si", 0.3312, 0.4985, 0.054], ["Si", 0.5, 0.8339, 0.0538], ["Si", 0.4987, 0.3326, 0.0539], ["Si", 0.6662, 0.6673, 0.0547], ["Si", 0.8338, 0.001, 0.0541], ["Si", 0.6666, 0.1672, 0.0542], ["Si", 0.8341, 0.4997, 0.0551], ["Si", 0.0019, 0.835, 0.0544], ["Si", 0.0004, 0.334, 0.0535], ["C", 0.1667, 0.5, 0.0675], ["C", 0.3333, 0.8333, 0.0675], ["C", 0.1667, 1.0, 0.0675], ["C", 0.3333, 0.3333, 0.0675], ["C", 0.5, 0.6667, 0.0675], ["C", 0.5, 0.1667, 0.0675], ["C", 0.6667, 0.5, 0.0675], ["C", 0.8333, 0.8333, 0.0675], ["C", 0.6667, 1.0, 0.0675], ["C", 0.8333, 0.3333, 0.0675], ["C", 0.0, 0.6667, 0.0675], ["C", 0.0, 0.1667, 0.0675], ["Si", 0.1667, 0.5, 0.1082], ["Si", 0.3333, 0.8333, 0.1082], ["Si", 0.1667, 1.0, 0.1082], ["Si", 0.3333, 0.3333, 0.1082], ["Si", 0.5, 0.6667, 0.1082], ["Si", 0.5, 0.1667, 0.1082], ["Si", 0.6667, 0.5, 0.1082], ["Si", 0.8333, 0.8333, 0.1082], ["Si", 0.6667, 1.0, 0.1082], ["Si", 0.8333, 0.3333, 0.1082], ["Si", 0.0, 0.6667, 0.1082], ["Si", 0.0, 0.1667, 0.1082], ["C", 0.1667, 0.6667, 0.1217], ["C", 0.3333, 0.0, 0.1217], ["C", 0.1667, 0.1667, 0.1217], ["C", 0.3333, 0.5, 0.1217], ["C", 0.5, 0.8333, 0.1217], ["C", 0.5, 0.3333, 0.1217], ["C", 0.6667, 0.6667, 0.1217], ["C", 0.8333, 0.0, 0.1217], ["C", 0.6667, 0.1667, 0.1217], ["C", 0.8333, 0.5, 0.1217], ["C", 0.0, 0.8333, 0.1217], ["C", 0.0, 0.3333, 0.1217], ["Si", 0.1667, 0.6667, 0.1623], ["Si", 0.3333, 0.0, 0.1623], ["Si", 0.1667, 0.1667, 0.1623], ["Si", 0.3333, 0.5, 0.1623], ["Si", 0.5, 0.8333, 0.1623], ["Si", 0.5, 0.3333, 0.1623], ["Si", 0.6667, 0.6667, 0.1623], ["Si", 0.8333, 0.0, 0.1623], ["Si", 0.6667, 0.1667, 0.1623], ["Si", 0.8333, 0.5, 0.1623], ["Si", 0.0, 0.8333, 0.1623], ["Si", 0.0, 0.3333, 0.1623], ["C", 1.0, 0.5, 0.1757], ["C", 0.1667, 0.8333, 0.1757], ["C", 0.0, 0.0, 0.1757], ["C", 0.1667, 0.3333, 0.1757], ["C", 0.3333, 0.6667, 0.1757], ["C", 0.3333, 0.1667, 0.1757], ["C", 0.5, 0.5, 0.1757], ["C", 0.6667, 0.8333, 0.1757], ["C", 0.5, 1.0, 0.1757], ["C", 0.6667, 0.3333, 0.1757], ["C", 0.8333, 0.6667, 0.1757], ["C", 0.8333, 0.1667, 0.1757], ["Si", 1.0, 0.5, 0.2164], ["Si", 0.1667, 0.8333, 0.2164], ["Si", 0.0, 0.0, 0.2164], ["Si", 0.1667, 0.3333, 0.2164], ["Si", 0.3333, 0.6667, 0.2164], ["Si", 0.3333, 0.1667, 0.2164], ["Si", 0.5, 0.5, 0.2164], ["Si", 0.6667, 0.8333, 0.2164], ["Si", 0.5, 1.0, 0.2164], ["Si", 0.6667, 0.3333, 0.2164], ["Si", 0.8333, 0.6667, 0.2164], ["Si", 0.8333, 0.1667, 0.2164], ["C", 0.1667, 0.6667, 0.2299], ["C", 0.3333, 0.0, 0.2299], ["C", 0.1667, 0.1667, 0.2299], ["C", 0.3333, 0.5, 0.2299], ["C", 0.5, 0.8333, 0.2299], ["C", 0.5, 0.3333, 0.2299], ["C", 0.6667, 0.6667, 0.2299], ["C", 0.8333, 0.0, 0.2299], ["C", 0.6667, 0.1667, 0.2299], ["C", 0.8333, 0.5, 0.2299], ["C", 0.0, 0.8333, 0.2299], ["C", 0.0, 0.3333, 0.2299], ["H", 0.1667, 0.6667, 0.2529], ["H", 0.3333, 0.0, 0.2529], ["H", 0.1667, 0.1667, 0.2529], ["H", 0.3333, 0.5, 0.2529], ["H", 0.5, 0.8333, 0.2529], ["H", 0.5, 0.3333, 0.2529], ["H", 0.6667, 0.6667, 0.2529], ["H", 0.8333, 0.0, 0.2529], ["H", 0.6667, 0.1667, 0.2529], ["H", 0.8333, 0.5, 0.2529], ["H", 0.0, 0.8333, 0.2529], ["H", 0.0, 0.3333, 0.2529], ["O", 0.6716, 0.8502, 0.9637], ["O", 0.9464, 0.207, 0.6948], ["O", 0.6848, 0.3018, 0.7373], ["Y", 0.6136, 0.2236, 0.7843], ["Al", 0.6671, 0.4279, 0.8895], ["Y", 0.4235, 0.0503, 0.9284], ["O", 0.8908, 0.9367, 0.6858], ["O", 0.9963, 0.2891, 0.7773], ["Al", 0.1129, 0.7978, 0.7123], ["O", 0.0227, 0.4988, 0.6245], ["N", 0.8451, 0.5097, 0.872], ["O", 0.2934, 0.2685, 0.8335], ["Al", 0.1489, 0.3615, 0.7556], ["Al", 0.6713, 0.681, 0.7954], ["N", 0.7523, 0.7501, 0.8313], ["O", 0.3058, 0.645, 0.965], ["O", 0.6236, 0.6236, 0.6739], ["Y", 0.2967, 0.4662, 0.8205], ["Y", 0.2276, 0.0231, 0.8307], ["N", 0.3793, 0.1832, 0.9593], ["O", 0.4331, 0.7357, 0.7033], ["O", 0.1979, 0.7275, 0.9124], ["O", 0.3167, 0.4495, 0.7725], ["N", 0.4802, 0.4996, 0.9649], ["Al", 0.6702, 0.6612, 0.6384], ["O", 0.1221, 0.5169, 0.8187], ["O", 0.5478, 0.9318, 0.9146], ["Al", 0.0725, 0.9944, 0.6952], ["Al", 0.4815, 0.3337, 0.831], ["Al", 0.4645, 0.4218, 0.7651], ["O", 0.5133, 0.5138, 0.6224], ["O", 0.028, 0.9986, 0.6231], ["O", 0.4958, 0.2579, 0.686], ["Y", 0.8481, 0.9427, 0.8692], ["N", 0.1462, 0.3223, 0.9601], ["O", 0.8297, 0.1527, 0.9652], ["Al", 0.1353, 0.2981, 0.7005], ["Y", 0.2722, 0.9946, 0.6426], ["Al", 0.3109, 0.4843, 0.9488], ["N", 0.2069, 0.7295, 0.7325], ["O", 0.6791, 0.362, 0.9667], ["O", 0.158, 0.0332, 0.7871], ["Y", 0.6143, 0.6752, 0.9307], ["Y", 0.6973, 0.2181, 0.8563], ["Al", 0.9697, 0.4201, 0.7957], ["N", 0.4358, 0.6578, 0.8458], ["O", 0.5706, 0.4632, 0.86], ["O", 0.3419, 0.2041, 0.6234], ["O", 0.5592, 0.4874, 0.732], ["O", 0.9486, 0.535, 0.7717], ["N", 0.7173, 0.9179, 0.7326], ["O", 0.122, 0.8732, 0.6773], ["Y", 0.3947, 0.7412, 0.8885], ["Y", 0.0836, 0.7847, 0.7733], ["O", 0.826, 0.1776, 0.6243], ["O", 0.571, 0.7649, 0.7846], ["Al", 0.597, 0.6471, 0.8551], ["O", 0.6642, 0.3473, 0.6239], ["O", 0.8109, 0.7556, 0.7684], ["O", 0.3851, 0.5714, 0.9163], ["O", 0.666, 0.7506, 0.8875], ["Y", 0.0546, 0.7364, 0.876], ["Y", 0.8222, 0.5702, 0.8268], ["O", 0.2503, 0.4408, 0.6754], ["Al", 0.213, 0.1068, 0.7526], ["Y", 0.963, 0.6235, 0.6566], ["Y", 0.9094, 0.455, 0.724], ["Al", 0.9836, 0.1498, 0.947], ["O", 0.8561, 0.0572, 0.9182], ["O", 0.6281, 0.4848, 0.9214], ["O", 0.1351, 0.4459, 0.7238], ["O", 0.3316, 0.6498, 0.6255], ["Y", 0.737, 0.7158, 0.7183], ["Y", 0.8082, 0.9786, 0.7731], ["Y", 0.5186, 0.88, 0.8202], ["O", 0.8414, 0.4148, 0.6788], ["O", 0.0123, 0.536, 0.9646], ["N", 0.318, 0.8228, 0.7926], ["Al", 0.5429, 0.3151, 0.7217], ["N", 0.0486, 0.747, 0.8239], ["N", 0.4788, 0.9948, 0.6313], ["O", 0.5386, 0.0166, 0.9644], ["O", 0.634, 0.0355, 0.7814], ["O", 0.1595, 0.6197, 0.6724], ["O", 0.1964, 0.8408, 0.9646], ["O", 0.9209, 0.6616, 0.7094], ["O", 0.6842, 0.0239, 0.6751], ["Al", 0.1785, 0.5056, 0.6447], ["O", 0.1701, 0.168, 0.6789], ["O", 0.994, 0.0078, 0.9643], ["N", 0.5679, 0.4696, 0.7989], ["O", 0.8032, 0.341, 0.8143], ["O", 0.8258, 0.6681, 0.624], ["Al", 0.533, 0.3679, 0.9507], ["O", 0.1545, 0.3376, 0.625], ["Y", 0.6777, 0.2194, 0.6575], ["Al", 0.7993, 0.0275, 0.702], ["Al", 0.2014, 0.7145, 0.8223], ["Y", 0.4025, 0.3669, 0.6593], ["O", 0.5798, 0.2326, 0.8963], ["Al", 0.1656, 0.6783, 0.9484], ["Y", 0.5037, 0.8246, 0.6585], ["O", 0.6666, 0.818, 0.6255], ["O", 0.7181, 0.0307, 0.8488], ["O", 0.2858, 0.8132, 0.8557], ["O", 0.159, 0.2269, 0.7357], ["O", 0.1354, 0.7962, 0.622], ["O", 0.4099, 0.2332, 0.7529], ["Al", 0.2449, 0.6242, 0.7056], ["Al", 0.6888, 0.0052, 0.9413], ["N", 0.4984, 0.1698, 0.8284], ["Y", 0.4548, 0.8319, 0.7511], ["Y", 0.959, 0.117, 0.6486], ["N", 0.1127, 0.9494, 0.7305], ["O", 0.0617, 0.9464, 0.8695]]}, "structure_after_r2scan": {"lattice_angstrom": [[9.228, 5.328, 0.0], [-9.228, 5.328, 0.0], [0.0, 0.0, 46.546]], "sites_fractional": [["Si", 0.0024, 0.4969, 0.5888], ["Si", 0.1586, 0.8226, 0.5878], ["Si", 0.0045, 0.9972, 0.5883], ["Si", 0.1613, 0.3305, 0.5887], ["Si", 0.3326, 0.6627, 0.5896], ["Si", 0.3345, 0.1755, 0.5883], ["Si", 0.4991, 0.4991, 0.5868], ["Si", 0.6664, 0.8321, 0.5891], ["Si", 0.4937, 0.9983, 0.5938], ["Si", 0.6653, 0.3345, 0.5895], ["Si", 0.8336, 0.6653, 0.5877], ["Si", 0.8283, 0.1676, 0.5889], ["C", 0.1681, 0.6628, 0.5748], ["C", 0.3285, 0.9995, 0.5775], ["C", 0.1658, 0.1678, 0.5749], ["C", 0.3306, 0.4969, 0.5753], ["C", 0.4989, 0.8332, 0.5775], ["C", 0.5012, 0.3351, 0.5743], ["C", 0.6668, 0.6669, 0.5747], ["C", 0.8338, 0.9996, 0.5767], ["C", 0.6604, 0.1639, 0.5764], ["C", 0.8354, 0.4995, 0.5758], ["C", 0.9975, 0.8298, 0.5742], ["C", 0.9967, 0.3304, 0.5748], ["Si", 0.1671, 0.6657, 0.5346], ["Si", 0.3329, 0.0001, 0.5357], ["Si", 0.1665, 0.1672, 0.5346], ["Si", 0.3323, 0.4992, 0.5347], ["Si", 0.4997, 0.8339, 0.5357], ["Si", 0.5002, 0.3333, 0.5343], ["Si", 0.6669, 0.667, 0.5344], ["Si", 0.8333, 0.9999, 0.5353], ["Si", 0.6647, 0.1655, 0.5356], ["Si", 0.834, 0.4997, 0.535], ["Si", 0.9994, 0.8326, 0.5342], ["Si", 0.9993, 0.3328, 0.5346], ["C", 0.1667, 0.5, 0.5213], ["C", 0.3333, 0.8333, 0.5213], ["C", 0.1667, 1.0, 0.5213], ["C", 0.3333, 0.3333, 0.5213], ["C", 0.5, 0.6667, 0.5213], ["C", 0.5, 0.1667, 0.5213], ["C", 0.6667, 0.5, 0.5213], ["C", 0.8333, 0.8333, 0.5213], ["C", 0.6667, 1.0, 0.5213], ["C", 0.8333, 0.3333, 0.5213], ["C", 0.0, 0.6667, 0.5213], ["C", 0.0, 0.1667, 0.5213], ["Si", 0.1667, 0.5, 0.4806], ["Si", 0.3333, 0.8333, 0.4806], ["Si", 0.1667, 1.0, 0.4806], ["Si", 0.3333, 0.3333, 0.4806], ["Si", 0.5, 0.6667, 0.4806], ["Si", 0.5, 0.1667, 0.4806], ["Si", 0.6667, 0.5, 0.4806], ["Si", 0.8333, 0.8333, 0.4806], ["Si", 0.6667, 1.0, 0.4806], ["Si", 0.8333, 0.3333, 0.4806], ["Si", 0.0, 0.6667, 0.4806], ["Si", 0.0, 0.1667, 0.4806], ["C", 0.1667, 0.6667, 0.467], ["C", 0.3333, 0.0, 0.467], ["C", 0.1667, 0.1667, 0.467], ["C", 0.3333, 0.5, 0.467], ["C", 0.5, 0.8333, 0.467], ["C", 0.5, 0.3333, 0.467], ["C", 0.6667, 0.6667, 0.467], ["C", 0.8333, 0.0, 0.467], ["C", 0.6667, 0.1667, 0.467], ["C", 0.8333, 0.5, 0.467], ["C", 0.0, 0.8333, 0.467], ["C", 0.0, 0.3333, 0.467], ["Si", 0.1667, 0.6667, 0.4265], ["Si", 0.3333, 0.0, 0.4265], ["Si", 0.1667, 0.1667, 0.4265], ["Si", 0.3333, 0.5, 0.4265], ["Si", 0.5, 0.8333, 0.4265], ["Si", 0.5, 0.3333, 0.4265], ["Si", 0.6667, 0.6667, 0.4265], ["Si", 0.8333, 0.0, 0.4265], ["Si", 0.6667, 0.1667, 0.4265], ["Si", 0.8333, 0.5, 0.4265], ["Si", 0.0, 0.8333, 0.4265], ["Si", 0.0, 0.3333, 0.4265], ["C", 1.0, 0.5, 0.4131], ["C", 0.1667, 0.8333, 0.4131], ["C", 0.0, 0.0, 0.4131], ["C", 0.1667, 0.3333, 0.4131], ["C", 0.3333, 0.6667, 0.4131], ["C", 0.3333, 0.1667, 0.4131], ["C", 0.5, 0.5, 0.4131], ["C", 0.6667, 0.8333, 0.4131], ["C", 0.5, 1.0, 0.4131], ["C", 0.6667, 0.3333, 0.4131], ["C", 0.8333, 0.6667, 0.4131], ["C", 0.8333, 0.1667, 0.4131], ["Si", 1.0, 0.5, 0.3724], ["Si", 0.1667, 0.8333, 0.3724], ["Si", 0.0, 0.0, 0.3724], ["Si", 0.1667, 0.3333, 0.3724], ["Si", 0.3333, 0.6667, 0.3724], ["Si", 0.3333, 0.1667, 0.3724], ["Si", 0.5, 0.5, 0.3724], ["Si", 0.6667, 0.8333, 0.3724], ["Si", 0.5, 1.0, 0.3724], ["Si", 0.6667, 0.3333, 0.3724], ["Si", 0.8333, 0.6667, 0.3724], ["Si", 0.8333, 0.1667, 0.3724], ["C", 0.1667, 0.6667, 0.3588], ["C", 0.3333, 0.0, 0.3588], ["C", 0.1667, 0.1667, 0.3588], ["C", 0.3333, 0.5, 0.3588], ["C", 0.5, 0.8333, 0.3588], ["C", 0.5, 0.3333, 0.3588], ["C", 0.6667, 0.6667, 0.3588], ["C", 0.8333, 0.0, 0.3588], ["C", 0.6667, 0.1667, 0.3588], ["C", 0.8333, 0.5, 0.3588], ["C", 0.0, 0.8333, 0.3588], ["C", 0.0, 0.3333, 0.3588], ["H", 0.1667, 0.6667, 0.3358], ["H", 0.3333, 0.0, 0.3358], ["H", 0.1667, 0.1667, 0.3358], ["H", 0.3333, 0.5, 0.3358], ["H", 0.5, 0.8333, 0.3358], ["H", 0.5, 0.3333, 0.3358], ["H", 0.6667, 0.6667, 0.3358], ["H", 0.8333, 0.0, 0.3358], ["H", 0.6667, 0.1667, 0.3358], ["H", 0.8333, 0.5, 0.3358], ["H", 0.0, 0.8333, 0.3358], ["H", 0.0, 0.3333, 0.3358], ["Si", 0.0028, 0.5061, 0.9989], ["Si", 0.1768, 0.8387, 0.9995], ["Si", 0.0017, 0.0031, 0.9989], ["Si", 0.1592, 0.3266, 0.9972], ["Si", 0.3301, 0.6643, 0.0009], ["Si", 0.3422, 0.1701, 0.9954], ["Si", 0.4934, 0.4975, 0.0006], ["Si", 0.6692, 0.8387, 0.9993], ["Si", 0.5068, 0.0048, 0.9992], ["Si", 0.6685, 0.3378, 0.0006], ["Si", 0.8353, 0.6672, 0.0073], ["Si", 0.8319, 0.1675, 0.0005], ["C", 0.1681, 0.6698, 0.0142], ["C", 0.3391, 0.0045, 0.0125], ["C", 0.1704, 0.1667, 0.0118], ["C", 0.3276, 0.4973, 0.0136], ["C", 0.5002, 0.8331, 0.0126], ["C", 0.5009, 0.3353, 0.0139], ["C", 0.667, 0.669, 0.0125], ["C", 0.8344, 0.0012, 0.0138], ["C", 0.6687, 0.1703, 0.0137], ["C", 0.8366, 0.5018, 0.0144], ["C", 0.0043, 0.8359, 0.012], ["C", 0.9985, 0.3355, 0.0124], ["Si", 0.1673, 0.6671, 0.0542], ["Si", 0.3349, 0.0014, 0.0533], ["Si", 0.1682, 0.1675, 0.0528], ["Si", 0.3308, 0.498, 0.0539], ["Si", 0.4998, 0.8336, 0.0536], ["Si", 0.4986, 0.3323, 0.0538], ["Si", 0.6662, 0.6669, 0.0546], ["Si", 0.8335, 0.0007, 0.054], ["Si", 0.6665, 0.1671, 0.054], ["Si", 0.834, 0.4995, 0.055], ["Si", 0.0016, 0.8344, 0.0544], ["Si", 0.0002, 0.3339, 0.0534], ["C", 0.1667, 0.5, 0.0675], ["C", 0.3333, 0.8333, 0.0675], ["C", 0.1667, 1.0, 0.0675], ["C", 0.3333, 0.3333, 0.0675], ["C", 0.5, 0.6667, 0.0675], ["C", 0.5, 0.1667, 0.0675], ["C", 0.6667, 0.5, 0.0675], ["C", 0.8333, 0.8333, 0.0675], ["C", 0.6667, 1.0, 0.0675], ["C", 0.8333, 0.3333, 0.0675], ["C", 0.0, 0.6667, 0.0675], ["C", 0.0, 0.1667, 0.0675], ["Si", 0.1667, 0.5, 0.1082], ["Si", 0.3333, 0.8333, 0.1082], ["Si", 0.1667, 1.0, 0.1082], ["Si", 0.3333, 0.3333, 0.1082], ["Si", 0.5, 0.6667, 0.1082], ["Si", 0.5, 0.1667, 0.1082], ["Si", 0.6667, 0.5, 0.1082], ["Si", 0.8333, 0.8333, 0.1082], ["Si", 0.6667, 1.0, 0.1082], ["Si", 0.8333, 0.3333, 0.1082], ["Si", 0.0, 0.6667, 0.1082], ["Si", 0.0, 0.1667, 0.1082], ["C", 0.1667, 0.6667, 0.1217], ["C", 0.3333, 0.0, 0.1217], ["C", 0.1667, 0.1667, 0.1217], ["C", 0.3333, 0.5, 0.1217], ["C", 0.5, 0.8333, 0.1217], ["C", 0.5, 0.3333, 0.1217], ["C", 0.6667, 0.6667, 0.1217], ["C", 0.8333, 0.0, 0.1217], ["C", 0.6667, 0.1667, 0.1217], ["C", 0.8333, 0.5, 0.1217], ["C", 0.0, 0.8333, 0.1217], ["C", 0.0, 0.3333, 0.1217], ["Si", 0.1667, 0.6667, 0.1623], ["Si", 0.3333, 0.0, 0.1623], ["Si", 0.1667, 0.1667, 0.1623], ["Si", 0.3333, 0.5, 0.1623], ["Si", 0.5, 0.8333, 0.1623], ["Si", 0.5, 0.3333, 0.1623], ["Si", 0.6667, 0.6667, 0.1623], ["Si", 0.8333, 0.0, 0.1623], ["Si", 0.6667, 0.1667, 0.1623], ["Si", 0.8333, 0.5, 0.1623], ["Si", 0.0, 0.8333, 0.1623], ["Si", 0.0, 0.3333, 0.1623], ["C", 1.0, 0.5, 0.1757], ["C", 0.1667, 0.8333, 0.1757], ["C", 0.0, 0.0, 0.1757], ["C", 0.1667, 0.3333, 0.1757], ["C", 0.3333, 0.6667, 0.1757], ["C", 0.3333, 0.1667, 0.1757], ["C", 0.5, 0.5, 0.1757], ["C", 0.6667, 0.8333, 0.1757], ["C", 0.5, 1.0, 0.1757], ["C", 0.6667, 0.3333, 0.1757], ["C", 0.8333, 0.6667, 0.1757], ["C", 0.8333, 0.1667, 0.1757], ["Si", 1.0, 0.5, 0.2164], ["Si", 0.1667, 0.8333, 0.2164], ["Si", 0.0, 0.0, 0.2164], ["Si", 0.1667, 0.3333, 0.2164], ["Si", 0.3333, 0.6667, 0.2164], ["Si", 0.3333, 0.1667, 0.2164], ["Si", 0.5, 0.5, 0.2164], ["Si", 0.6667, 0.8333, 0.2164], ["Si", 0.5, 1.0, 0.2164], ["Si", 0.6667, 0.3333, 0.2164], ["Si", 0.8333, 0.6667, 0.2164], ["Si", 0.8333, 0.1667, 0.2164], ["C", 0.1667, 0.6667, 0.2299], ["C", 0.3333, 0.0, 0.2299], ["C", 0.1667, 0.1667, 0.2299], ["C", 0.3333, 0.5, 0.2299], ["C", 0.5, 0.8333, 0.2299], ["C", 0.5, 0.3333, 0.2299], ["C", 0.6667, 0.6667, 0.2299], ["C", 0.8333, 0.0, 0.2299], ["C", 0.6667, 0.1667, 0.2299], ["C", 0.8333, 0.5, 0.2299], ["C", 0.0, 0.8333, 0.2299], ["C", 0.0, 0.3333, 0.2299], ["H", 0.1667, 0.6667, 0.2529], ["H", 0.3333, 0.0, 0.2529], ["H", 0.1667, 0.1667, 0.2529], ["H", 0.3333, 0.5, 0.2529], ["H", 0.5, 0.8333, 0.2529], ["H", 0.5, 0.3333, 0.2529], ["H", 0.6667, 0.6667, 0.2529], ["H", 0.8333, 0.0, 0.2529], ["H", 0.6667, 0.1667, 0.2529], ["H", 0.8333, 0.5, 0.2529], ["H", 0.0, 0.8333, 0.2529], ["H", 0.0, 0.3333, 0.2529], ["O", 0.6698, 0.845, 0.9636], ["O", 0.9457, 0.1975, 0.6957], ["O", 0.6814, 0.2886, 0.7367], ["Y", 0.611, 0.2122, 0.784], ["Al", 0.6612, 0.4162, 0.8894], ["Y", 0.4141, 0.0374, 0.9289], ["O", 0.8877, 0.9269, 0.6854], ["O", 0.9946, 0.2772, 0.7772], ["Al", 0.1076, 0.7868, 0.7124], ["O", 0.0215, 0.4964, 0.6241], ["N", 0.8394, 0.4977, 0.8718], ["O", 0.2874, 0.2537, 0.8331], ["Al", 0.1466, 0.3508, 0.7554], ["Al", 0.6636, 0.6658, 0.7952], ["N", 0.7444, 0.7376, 0.831], ["O", 0.3048, 0.6417, 0.965], ["O", 0.6249, 0.6113, 0.6735], ["Y", 0.2896, 0.4512, 0.8204], ["Y", 0.2238, 0.0078, 0.8308], ["N", 0.3792, 0.1789, 0.9592], ["O", 0.4314, 0.7279, 0.7019], ["O", 0.1999, 0.727, 0.9126], ["O", 0.3142, 0.4383, 0.7723], ["N", 0.4777, 0.4944, 0.9645], ["Al", 0.6697, 0.6569, 0.6383], ["O", 0.1156, 0.5022, 0.8193], ["O", 0.5452, 0.9256, 0.9147], ["Al", 0.0682, 0.9846, 0.6954], ["Al", 0.4756, 0.3198, 0.8307], ["Al", 0.4595, 0.407, 0.7648], ["O", 0.5119, 0.5116, 0.6222], ["O", 0.0247, 0.9971, 0.623], ["O", 0.4911, 0.2441, 0.6855], ["Y", 0.8404, 0.9273, 0.8678], ["N", 0.1432, 0.3184, 0.9599], ["O", 0.8277, 0.1491, 0.9651], ["Al", 0.1359, 0.2892, 0.7005], ["Y", 0.2705, 0.9934, 0.644], ["Al", 0.3082, 0.4793, 0.9489], ["N", 0.2083, 0.7239, 0.7319], ["O", 0.6797, 0.3627, 0.9665], ["O", 0.1574, 0.02, 0.7872], ["Y", 0.6094, 0.669, 0.9305], ["Y", 0.6906, 0.2055, 0.8563], ["Al", 0.9661, 0.4069, 0.7956], ["N", 0.4279, 0.6434, 0.8455], ["O", 0.5636, 0.4495, 0.8596], ["O", 0.3404, 0.1999, 0.6235], ["O", 0.5541, 0.4726, 0.7316], ["O", 0.9479, 0.5209, 0.7709], ["N", 0.7115, 0.9051, 0.732], ["O", 0.1181, 0.8633, 0.6776], ["Y", 0.3941, 0.735, 0.8882], ["Y", 0.0865, 0.7716, 0.7733], ["O", 0.8253, 0.1726, 0.624], ["O", 0.5648, 0.7505, 0.7841], ["Al", 0.5891, 0.6328, 0.8549], ["O", 0.663, 0.3442, 0.6239], ["O", 0.8006, 0.7406, 0.768], ["O", 0.3796, 0.5648, 0.9163], ["O", 0.6563, 0.7388, 0.8871], ["Y", 0.0501, 0.7237, 0.8759], ["Y", 0.8177, 0.5576, 0.8268], ["O", 0.2483, 0.4306, 0.6749], ["Al", 0.2076, 0.0935, 0.7526], ["Y", 0.9597, 0.6166, 0.6567], ["Y", 0.906, 0.4409, 0.723], ["Al", 0.9808, 0.1452, 0.9468], ["O", 0.8523, 0.0508, 0.9183], ["O", 0.6228, 0.478, 0.9205], ["O", 0.1368, 0.4376, 0.7236], ["O", 0.3288, 0.6452, 0.6253], ["Y", 0.735, 0.7037, 0.7185], ["Y", 0.7999, 0.9614, 0.7727], ["Y", 0.5122, 0.8666, 0.8195], ["O", 0.8386, 0.4044, 0.678], ["O", 0.0109, 0.5363, 0.9645], ["N", 0.3121, 0.8054, 0.7927], ["Al", 0.5385, 0.3009, 0.7213], ["N", 0.044, 0.733, 0.8241], ["N", 0.4767, 0.9914, 0.631], ["O", 0.5368, 0.0119, 0.9643], ["O", 0.6258, 0.0209, 0.7804], ["O", 0.1528, 0.6063, 0.6726], ["O", 0.1976, 0.8396, 0.9645], ["O", 0.9178, 0.6482, 0.7089], ["O", 0.687, 0.0178, 0.6741], ["Al", 0.1765, 0.4993, 0.6445], ["O", 0.1689, 0.1578, 0.6789], ["O", 0.994, 0.005, 0.9643], ["N", 0.5624, 0.4547, 0.7986], ["O", 0.7991, 0.3282, 0.814], ["O", 0.8248, 0.6645, 0.6236], ["Al", 0.5313, 0.3627, 0.9503], ["O", 0.1508, 0.3333, 0.6246], ["Y", 0.6746, 0.2115, 0.6567], ["Al", 0.7968, 0.0168, 0.7018], ["Al", 0.1956, 0.6991, 0.8227], ["Y", 0.4075, 0.3645, 0.6595], ["O", 0.5719, 0.2213, 0.8963], ["Al", 0.1664, 0.6765, 0.9486], ["Y", 0.5022, 0.8207, 0.6577], ["O", 0.6651, 0.8133, 0.6253], ["O", 0.7131, 0.0193, 0.8482], ["O", 0.282, 0.8025, 0.8554], ["O", 0.1596, 0.2177, 0.7356], ["O", 0.1362, 0.7975, 0.6223], ["O", 0.4059, 0.2184, 0.7525], ["Al", 0.2436, 0.6164, 0.7053], ["Al", 0.6864, 0.0002, 0.9415], ["N", 0.4954, 0.1575, 0.8281], ["Y", 0.4528, 0.8188, 0.7507], ["Y", 0.9566, 0.113, 0.6491], ["N", 0.1038, 0.9363, 0.7308], ["O", 0.0538, 0.9305, 0.869]]}, "definitions": "The barrier for holes is the channel's valence edge less the insulator's, and that for electrons is the insulator's conduction edge less the channel's. By our own rule, the glass's valence edge passes over one filled level for every 20 anions, which in oxides usually puts it 0.2 to 0.7 eV under the highest, and with nitrogen can put it further. Its conduction edge passes over up to as many empty levels that are spread over fewer than ten atoms.", "run_times": ["r²SCAN and HSE06 on the channel's crystal (8 atoms): 8 s on 16 vCPUs (Intel Xeon).", "melt, quench and vibrations of the glass with PET-MAD, 6 runs (109 atoms): 2,263 to 2,664 s each on 4 vCPUs (AMD EPYC).", "r²SCAN relaxation of the glass in the DFT code, 6 runs (109 atoms): 154 to 628 s each on 16 vCPUs (AMD EPYC, Intel Xeon).", "levels of the glass in the DFT code, once with HSE06 and twice with dielectric-dependent PBE0, 6 runs (109 atoms): 159 to 283 s each on 16 vCPUs (AMD EPYC).", "melt and quench of the insulator on the channel with PET-MAD, 10 runs (283 atoms): 1,010 to 1,632 s each on 16 vCPUs (AMD EPYC, Intel Xeon).", "r²SCAN relaxation of the stack in the DFT code, 10 runs (379 atoms): 180 to 387 s each on 16 vCPUs (AMD EPYC, Intel Xeon)."]}